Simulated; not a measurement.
{"formula": "RaMn2O3", "space_group": "Immm", "property": "magnetic ground state among collinear orders", "method": {"name": "r²SCAN+U (U = 1.7 eV on Mn)", "program": "dft", "known_error": "On oxides and halides with a U in our tests, it told rightly whether a magnet has a net moment or is an antiferromagnet in 158 of 184, missed measured ordered moments by 0.3 μB on average, and gave an order to 10 of 11 that really have none."}, "notes": ["The moments are spins alone, and a site's is that within a sphere whose radius is about 0.4 of its atom's shortest bond.", "The values with spin–orbit coupling rest on a further run, with no atom moved and the spins started along c. All the others leave it out.", "Nearly all the compounds of Ra from which the hull is built are copies of like elements' compounds, so a missing competing phase is likelier than usual.", "In our tests on oxides of divalent Mn or Ni, the gap in r²SCAN with a U was mostly too narrow, by up to 1.8 eV."], "caution": "Some of these results are doubtful; see the notes after them.", "structure": {"cell": {"a": 4.393, "b": 3.683, "c": 10.979}, "sites": [["Ra", "2a", 0, 0, 0], ["Mn", "4i", 0, 0, 0.3111], ["O", "2c", 0.5, 0.5, 0], ["O", "4j", 0.5, 0, 0.2876]], "relaxed_in": "r²SCAN+U (U = 1.7 eV on Mn)", "starting_structure": "a guess, made by putting other elements into another crystal's structure, with its cell estimated from like compounds, by learned potentials and a fit to DFT's volumes"}, "values": {"magnetic_order": "antiferromagnetic", "kind_of_order_is_decided_in_this_method": true, "net_moment_μB_per_formula_unit": 0.0, "site_moments_μB": {"Mn": [4.05, -4.05]}, "with_spin_orbit": {"sizes_of_spin_moments_μB": {"Mn": 4.05}}, "without_it_on_the_same_k_points": {"sizes_of_spin_moments_μB": {"Mn": 4.05}}, "list_of_orders": [{"order": "the ground state's order (spins opposed in half of the Mn–Mn pairs at 3.17 Å, all at 3.72 Å, all at 4.17 Å and all at 4.38 Å)", "energy_meV_per_magnetic_atom": -60}, {"order": "spins opposed in half of the Mn–Mn pairs at 3.17 Å, all at 3.72 Å, all at 4.17 Å and none at 4.38 Å", "energy_meV_per_magnetic_atom": -47}, {"order": "spins opposed in half of the Mn–Mn pairs at 3.17 Å, all at 3.72 Å, none at 4.17 Å and all at 4.38 Å", "energy_meV_per_magnetic_atom": -44}, {"order": "spins opposed in half of the Mn–Mn pairs at 3.17 Å, none at 3.72 Å, all at 4.17 Å and all at 4.38 Å", "energy_meV_per_magnetic_atom": -36}, {"order": "parallel spins", "energy_meV_per_magnetic_atom": 0}]}, "ground_state": {"method": "r²SCAN+U", "program": "dft", "energy_above_hull_meV_per_atom": 0}, "notes_on_the_results": {"notes": ["By their coarse meshes of k-points, the list's energies can be several meV off.", "Spins are opposed in half of the Mn–Mn pairs at 3.16 Å and in all at 3.68 Å. The pairs that O bridges at over 140° are Mn–O–Mn at 4.15 Å (180°) and 4.39 Å (167°), all opposed.", "This is the lowest state found from 16 collinear starts. The list's distances and energies, per Mn, are from rougher runs with fewer k-points, on the structure relaxed from parallel spins. With the two compared states relaxed and with the full k-points, this state lies 63 meV per Mn below parallel spins. The list leaves out further states, from −30 up.", "In its magnetic order, a distortion strains the crystal by up to 0.3%, which is averaged out in the structure that is given."]}}